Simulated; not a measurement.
{"formula": "CaFe3Si2", "space_group": "P6_3/mmc", "property": "magnetic ground state among collinear orders", "method": {"name": "r²SCAN", "program": "dft", "known_error": "On metals of V to Ni other than oxides and halides in our tests, it told rightly whether a magnet has a net moment or is an antiferromagnet in 82 of 96, made strong magnets' net moments 14% too large on average, and gave moments to 13 of 22 that have no magnetic order. Its competing phases and elements may have used any of our builds. Put on one zero, their energies agreed within 0.13 meV per atom in nine of ten, but about one magnetic run in fifty ended in another state."}, "notes": ["The moments are spins alone, and a site's is that within a sphere whose radius is about 0.4 of its atom's shortest bond.", "A label such as Fe1 counts that element's sites, in the structure's order.", "Moments that are too large can reverse the polarisation's sign, as they do in iron.", "r²SCAN puts the magnetic metals Cr, Fe and Co too low in energy beside many of their compounds, so one that has been made can seem unstable, most of all where that element is among its competing phases.", "In our tests r²SCAN made most magnetic metals' net moments too large, a few by over half. A weak moment can be several times too large, and even a large one may not be real."], "caution": "Some of these results are doubtful; see the notes after them.", "structure": {"cell": {"a": 3.957, "c": 13.901}, "sites": [["Ca", "2b", 0, 0, 0.25], ["Fe", "2a", 0, 0, 0], ["Fe", "4f", "1/3", "2/3", 0.068], ["Si", "4f", "1/3", "2/3", 0.6001]], "relaxed_in": "r²SCAN", "starting_structure": "a calculated one from the Alexandria database"}, "values": {"magnetic_order": "ferromagnetic", "kind_of_order_is_decided_in_this_method": false, "net_moment_μB_per_formula_unit": 5.97, "magnetisation_T": 0.74, "site_moments_μB": {"Ca": -0.05, "Fe1": 2.76, "Fe2": 1.78, "Si": -0.06}, "spin_polarisation_at_fermi_level_percent": -22, "list_of_orders": [{"order": "parallel spins", "energy_meV_per_magnetic_atom": 0}, {"order": "spins opposed in none of the Fe1–Fe2 pairs at 2.47 Å, all of the Fe2–Fe2 pairs at 5.07 Å and all of the Fe1–Fe2 pairs at 6.43 Å", "energy_meV_per_magnetic_atom": 3.5}, {"order": "spins opposed in 1/4 of the Fe1–Fe2 pairs at 2.47 Å, half of the Fe2–Fe2 pairs at 5.07 Å and 1/4 of the Fe1–Fe2 pairs at 6.43 Å", "energy_meV_per_magnetic_atom": 70}, {"order": "spins opposed in all of the Fe1–Fe2 pairs at 2.47 Å, none of the Fe2–Fe2 pairs at 5.07 Å and all of the Fe1–Fe2 pairs at 6.43 Å", "energy_meV_per_magnetic_atom": 366}]}, "ground_state": {"method": "r²SCAN", "program": "dft", "energy_above_hull_meV_per_atom": 16}, "notes_on_the_results": {"notes": ["By their coarse meshes of k-points, the list's energies can be several meV off.", "The polarisation is averaged over about 0.1 eV, and is negative since it favours the minority spin.", "The magnetic order is undecided, since the lowest states are too close to rank with confidence. One of them has opposed spins and no net moment, and the values are for another.", "This is the lowest state found from 28 collinear starts. The list's distances and energies, per Fe, are from rougher runs with fewer k-points, on the structure relaxed from parallel spins. With the full k-points, and relaxed only where that promised a gain, the best other state lies 2.5 meV per Fe higher. The list leaves out further states, from +71 up."]}}